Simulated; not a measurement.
{"material": "amorphous AlInO₃ on GaN", "family": "amorphous insulators on GaN and silicon carbide", "design": {"channel": "GaN", "host": "Al", "guest": "In", "share": 0.5, "nitrogen": 0}, "what": "one periodic stack of amorphous AlInO₃ and GaN(0001), with two interfaces", "formula": "Al25Ga120In25H18N120O84", "method": "Quenched from the melt with the learned potential PET-MAD, and partly relaxed in r²SCAN with the channel's inner planes held. The barriers use this stack's line-up, HSE06 edges for the channel, and dielectric-dependent PBE0 edges for the vibrating glass. The channel is two mirrored halves, whose backs are capped with hydrogen and face each other across a gap.", "check_against_measurements": {"summary": "Barriers for holes were compared with 18 photoemission values from three groups, mostly of simple oxides on GaN. A change of insulator within one group's values was 0.63 eV off, against 1.03 eV for predicting no change, but among the metal oxides alone it was hardly better than predicting no change. Barriers for electrons failed the same check (1.6 eV off, no better than no change), and oxynitrides, the interface's own dipole and the other properties are unchecked.", "properties": {"barrier for holes": {"bar": "missed, with an error in a change of 0.63 eV, where 0.5 was allowed and predicting no change gives 1.03", "least_change_taken_as_resolved": "0.65 eV"}}, "failed": {"barrier for electrons": "an error in a change of 1.63 eV, against a bar of 0.50 and 1.60 for predicting no change"}}, "known_limit": "Against 12 measured cases on GaN and SiC, ten of this method's conduction edges were within about 0.8 eV, as often high as low. MgO's was about 3 eV too low, and that of an oxide of Al and Ti 1.5 eV too high. So a change in the barrier for electrons between insulators was no better than predicting none.", "caveats": ["By our own rule, a cell is partly crystallised if its cations' strongest Bragg peak is over half a perfect crystal's. Glassy ones have 0.15 to 0.4 of it, and some lie between.", "The hybrid's gaps of these glasses can miss those of real films by about 2 eV either way. Silica's is 9.9 eV against a measured 8.9 (Afanas'ev and Stesmans, 2000), and MgO's barriers on GaN are 2.3 eV for holes and 0.1 for electrons, against a measured 1.2 and 2.8 (Supardan and colleagues, 2019)."], "against_photoemission": "This very pair wasn't compared. In the check's Al₂O₃ on GaN, the insulator's conduction edge over the channel's valence edge is 0.13 eV above the median of 3 series of measurements (whose values span 0.8 eV), and the barrier for holes is within 0.1 eV of the median of 2 series of measurements (whose values span 0.8 eV). In the check's Al₀.₆₄Ti₀.₃₆O₁.₆₈ on GaN, the insulator's conduction edge over the channel's valence edge is 1.55 eV above one group's measured value, and the barrier for holes is 0.66 eV above one group's measured value. This design may miss by another amount.", "quench_ps": 13.8, "partly_crystallised": false, "strongest_bragg_peak_of_the_cations": 0.239, "barriers_ev": {"electrons": -0.491, "holes": 1.59}, "r2scan_gap_at_one_k_point_ev": 1.801, "largest_force_left_ev_angstrom": 0.084, "structure_from_learned_potential": {"lattice_angstrom": [[9.567, 5.524, 0.0], [-9.567, 5.524, 0.0], [0.0, 0.0, 46.577]], "sites_fractional": [["Ga", 0.004, 0.5042, 0.603], ["Ga", 0.1706, 0.8337, 0.6008], ["Ga", 0.0017, 0.0013, 0.6012], ["Ga", 0.1682, 0.3337, 0.6016], ["Ga", 0.3345, 0.6674, 0.6021], ["Ga", 0.3374, 0.1669, 0.6019], ["Ga", 0.5031, 0.5004, 0.6021], ["Ga", 0.6677, 0.8282, 0.6043], ["Ga", 0.5005, 0.0005, 0.6026], ["Ga", 0.668, 0.3333, 0.6018], ["Ga", 0.8331, 0.6652, 0.6019], ["Ga", 0.8364, 0.1662, 0.604], ["N", 0.1698, 0.6671, 0.5876], ["N", 0.3363, 0.0001, 0.5875], ["N", 0.1701, 0.1673, 0.5881], ["N", 0.3356, 0.5008, 0.5889], ["N", 0.5033, 0.8341, 0.5895], ["N", 0.5028, 0.3347, 0.5878], ["N", 0.6683, 0.6661, 0.5881], ["N", 0.8314, 0.9979, 0.5892], ["N", 0.6697, 0.1658, 0.5895], ["N", 0.8353, 0.5, 0.5886], ["N", 0.0011, 0.8328, 0.5887], ["N", 0.9997, 0.3342, 0.5891], ["Ga", 0.167, 0.6664, 0.5464], ["Ga", 0.334, 0.0002, 0.5463], ["Ga", 0.1676, 0.1668, 0.5465], ["Ga", 0.3338, 0.5002, 0.5468], ["Ga", 0.5008, 0.8335, 0.5473], ["Ga", 0.5004, 0.3337, 0.5465], ["Ga", 0.6668, 0.6668, 0.5467], ["Ga", 0.8323, 0.9995, 0.5472], ["Ga", 0.6673, 0.1664, 0.5472], ["Ga", 0.8338, 0.5001, 0.5468], ["Ga", 0.0, 0.8331, 0.5467], ["Ga", 0.9995, 0.3335, 0.5471], ["N", 0.0, 0.5, 0.5329], ["N", 0.1667, 0.8333, 0.5329], ["N", 0.0, 0.0, 0.5329], ["N", 0.1667, 0.3333, 0.5329], ["N", 0.3333, 0.6667, 0.5329], ["N", 0.3333, 0.1667, 0.5329], ["N", 0.5, 0.5, 0.5329], ["N", 0.6667, 0.8333, 0.5329], ["N", 0.5, 0.0, 0.5329], ["N", 0.6667, 0.3333, 0.5329], ["N", 0.8333, 0.6667, 0.5329], ["N", 0.8333, 0.1667, 0.5329], ["Ga", 0.0, 0.5, 0.4909], ["Ga", 0.1667, 0.8333, 0.4909], ["Ga", 0.0, 0.0, 0.4909], ["Ga", 0.1667, 0.3333, 0.4909], ["Ga", 0.3333, 0.6667, 0.4909], ["Ga", 0.3333, 0.1667, 0.4909], ["Ga", 0.5, 0.5, 0.4909], ["Ga", 0.6667, 0.8333, 0.4909], ["Ga", 0.5, 0.0, 0.4909], ["Ga", 0.6667, 0.3333, 0.4909], ["Ga", 0.8333, 0.6667, 0.4909], ["Ga", 0.8333, 0.1667, 0.4909], ["N", 0.1667, 0.6667, 0.4771], ["N", 0.3333, 1.0, 0.4771], ["N", 0.1667, 0.1667, 0.4771], ["N", 0.3333, 0.5, 0.4771], ["N", 0.5, 0.8333, 0.4771], ["N", 0.5, 0.3333, 0.4771], ["N", 0.6667, 0.6667, 0.4771], ["N", 0.8333, 1.0, 0.4771], ["N", 0.6667, 0.1667, 0.4771], ["N", 0.8333, 0.5, 0.4771], ["N", 0.0, 0.8333, 0.4771], ["N", 1.0, 0.3333, 0.4771], ["Ga", 0.1667, 0.6667, 0.4351], ["Ga", 0.3333, 1.0, 0.4351], ["Ga", 0.1667, 0.1667, 0.4351], ["Ga", 0.3333, 0.5, 0.4351], ["Ga", 0.5, 0.8333, 0.4351], ["Ga", 0.5, 0.3333, 0.4351], ["Ga", 0.6667, 0.6667, 0.4351], ["Ga", 0.8333, 1.0, 0.4351], ["Ga", 0.6667, 0.1667, 0.4351], ["Ga", 0.8333, 0.5, 0.4351], ["Ga", 0.0, 0.8333, 0.4351], ["Ga", 1.0, 0.3333, 0.4351], ["N", 0.0, 0.5, 0.4214], ["N", 0.1667, 0.8333, 0.4214], ["N", 0.0, 0.0, 0.4214], ["N", 0.1667, 0.3333, 0.4214], ["N", 0.3333, 0.6667, 0.4214], ["N", 0.3333, 0.1667, 0.4214], ["N", 0.5, 0.5, 0.4214], ["N", 0.6667, 0.8333, 0.4214], ["N", 0.5, 0.0, 0.4214], ["N", 0.6667, 0.3333, 0.4214], ["N", 0.8333, 0.6667, 0.4214], ["N", 0.8333, 0.1667, 0.4214], ["Ga", 0.0, 0.5, 0.3793], ["Ga", 0.1667, 0.8333, 0.3793], ["Ga", 0.0, 0.0, 0.3793], ["Ga", 0.1667, 0.3333, 0.3793], ["Ga", 0.3333, 0.6667, 0.3793], ["Ga", 0.3333, 0.1667, 0.3793], ["Ga", 0.5, 0.5, 0.3793], ["Ga", 0.6667, 0.8333, 0.3793], ["Ga", 0.5, 0.0, 0.3793], ["Ga", 0.6667, 0.3333, 0.3793], ["Ga", 0.8333, 0.6667, 0.3793], ["Ga", 0.8333, 0.1667, 0.3793], ["N", 0.1667, 0.6667, 0.3656], ["N", 0.3333, 1.0, 0.3656], ["N", 0.1667, 0.1667, 0.3656], ["N", 0.3333, 0.5, 0.3656], ["N", 0.5, 0.8333, 0.3656], ["N", 0.5, 0.3333, 0.3656], ["N", 0.6667, 0.6667, 0.3656], ["N", 0.8333, 1.0, 0.3656], ["N", 0.6667, 0.1667, 0.3656], ["N", 0.8333, 0.5, 0.3656], ["N", 0.0, 0.8333, 0.3656], ["N", 1.0, 0.3333, 0.3656], ["H", 0.3333, 1.0, 0.3437], ["H", 0.1667, 0.1667, 0.3437], ["H", 0.3333, 0.5, 0.3437], ["H", 0.5, 0.8333, 0.3437], ["H", 0.6667, 0.6667, 0.3437], ["H", 0.6667, 0.1667, 0.3437], ["H", 0.8333, 0.5, 0.3437], ["H", 0.0, 0.8333, 0.3437], ["H", 1.0, 0.3333, 0.3437], ["Ga", 0.9961, 0.4961, 0.0001], ["Ga", 0.1686, 0.8323, 0.0015], ["Ga", 0.0007, 0.9995, 0.0], ["Ga", 0.1669, 0.3352, 0.9993], ["Ga", 0.3314, 0.6632, 0.9971], ["Ga", 0.3354, 0.1684, 0.9996], ["Ga", 0.5013, 0.4987, 0.0004], ["Ga", 0.6654, 0.8295, 0.0002], ["Ga", 0.502, 0.9974, 0.0006], ["Ga", 0.6678, 0.329, 0.0004], ["Ga", 0.8339, 0.666, 0.0031], ["Ga", 0.8348, 0.1648, 0.999], ["N", 0.1641, 0.6641, 0.0134], ["N", 0.3349, 0.0007, 0.0137], ["N", 0.1677, 0.1682, 0.0128], ["N", 0.3341, 0.4989, 0.0133], ["N", 0.4957, 0.8287, 0.0134], ["N", 0.5015, 0.3303, 0.0141], ["N", 0.6663, 0.664, 0.0149], ["N", 0.834, 0.9987, 0.0134], ["N", 0.6682, 0.1627, 0.0138], ["N", 0.8327, 0.4979, 0.0147], ["N", 0.0027, 0.8347, 0.0145], ["N", 0.0002, 0.331, 0.014], ["Ga", 0.1667, 0.6659, 0.0553], ["Ga", 0.334, 0.0006, 0.0556], ["Ga", 0.1671, 0.1674, 0.0552], ["Ga", 0.3334, 0.5003, 0.0551], ["Ga", 0.4987, 0.832, 0.0552], ["Ga", 0.5004, 0.333, 0.0557], ["Ga", 0.6661, 0.6662, 0.0562], ["Ga", 0.8333, 0.0001, 0.0553], ["Ga", 0.6672, 0.1661, 0.0556], ["Ga", 0.8335, 0.4993, 0.0561], ["Ga", 0.0007, 0.8341, 0.0562], ["Ga", 0.0001, 0.3328, 0.0555], ["N", 0.0, 0.5, 0.0695], ["N", 0.1667, 0.8333, 0.0695], ["N", 0.0, 0.0, 0.0695], ["N", 0.1667, 0.3333, 0.0695], ["N", 0.3333, 0.6667, 0.0695], ["N", 0.3333, 0.1667, 0.0695], ["N", 0.5, 0.5, 0.0695], ["N", 0.6667, 0.8333, 0.0695], ["N", 0.5, 0.0, 0.0695], ["N", 0.6667, 0.3333, 0.0695], ["N", 0.8333, 0.6667, 0.0695], ["N", 0.8333, 0.1667, 0.0695], ["Ga", 0.0, 0.5, 0.1115], ["Ga", 0.1667, 0.8333, 0.1115], ["Ga", 0.0, 0.0, 0.1115], ["Ga", 0.1667, 0.3333, 0.1115], ["Ga", 0.3333, 0.6667, 0.1115], ["Ga", 0.3333, 0.1667, 0.1115], ["Ga", 0.5, 0.5, 0.1115], ["Ga", 0.6667, 0.8333, 0.1115], ["Ga", 0.5, 0.0, 0.1115], ["Ga", 0.6667, 0.3333, 0.1115], ["Ga", 0.8333, 0.6667, 0.1115], ["Ga", 0.8333, 0.1667, 0.1115], ["N", 0.1667, 0.6667, 0.1253], ["N", 0.3333, 1.0, 0.1253], ["N", 0.1667, 0.1667, 0.1253], ["N", 0.3333, 0.5, 0.1253], ["N", 0.5, 0.8333, 0.1253], ["N", 0.5, 0.3333, 0.1253], ["N", 0.6667, 0.6667, 0.1253], ["N", 0.8333, 1.0, 0.1253], ["N", 0.6667, 0.1667, 0.1253], ["N", 0.8333, 0.5, 0.1253], ["N", 0.0, 0.8333, 0.1253], ["N", 1.0, 0.3333, 0.1253], ["Ga", 0.1667, 0.6667, 0.1673], ["Ga", 0.3333, 1.0, 0.1673], ["Ga", 0.1667, 0.1667, 0.1673], ["Ga", 0.3333, 0.5, 0.1673], ["Ga", 0.5, 0.8333, 0.1673], ["Ga", 0.5, 0.3333, 0.1673], ["Ga", 0.6667, 0.6667, 0.1673], ["Ga", 0.8333, 1.0, 0.1673], ["Ga", 0.6667, 0.1667, 0.1673], ["Ga", 0.8333, 0.5, 0.1673], ["Ga", 0.0, 0.8333, 0.1673], ["Ga", 1.0, 0.3333, 0.1673], ["N", 0.0, 0.5, 0.181], ["N", 0.1667, 0.8333, 0.181], ["N", 0.0, 0.0, 0.181], ["N", 0.1667, 0.3333, 0.181], ["N", 0.3333, 0.6667, 0.181], ["N", 0.3333, 0.1667, 0.181], ["N", 0.5, 0.5, 0.181], ["N", 0.6667, 0.8333, 0.181], ["N", 0.5, 0.0, 0.181], ["N", 0.6667, 0.3333, 0.181], ["N", 0.8333, 0.6667, 0.181], ["N", 0.8333, 0.1667, 0.181], ["Ga", 0.0, 0.5, 0.223], ["Ga", 0.1667, 0.8333, 0.223], ["Ga", 0.0, 0.0, 0.223], ["Ga", 0.1667, 0.3333, 0.223], ["Ga", 0.3333, 0.6667, 0.223], ["Ga", 0.3333, 0.1667, 0.223], ["Ga", 0.5, 0.5, 0.223], ["Ga", 0.6667, 0.8333, 0.223], ["Ga", 0.5, 0.0, 0.223], ["Ga", 0.6667, 0.3333, 0.223], ["Ga", 0.8333, 0.6667, 0.223], ["Ga", 0.8333, 0.1667, 0.223], ["N", 0.1667, 0.6667, 0.2368], ["N", 0.3333, 1.0, 0.2368], ["N", 0.1667, 0.1667, 0.2368], ["N", 0.3333, 0.5, 0.2368], ["N", 0.5, 0.8333, 0.2368], ["N", 0.5, 0.3333, 0.2368], ["N", 0.6667, 0.6667, 0.2368], ["N", 0.8333, 1.0, 0.2368], ["N", 0.6667, 0.1667, 0.2368], ["N", 0.8333, 0.5, 0.2368], ["N", 0.0, 0.8333, 0.2368], ["N", 1.0, 0.3333, 0.2368], ["H", 0.3333, 1.0, 0.2587], ["H", 0.1667, 0.1667, 0.2587], ["H", 0.3333, 0.5, 0.2587], ["H", 0.5, 0.8333, 0.2587], ["H", 0.6667, 0.6667, 0.2587], ["H", 0.6667, 0.1667, 0.2587], ["H", 0.8333, 0.5, 0.2587], ["H", 0.0, 0.8333, 0.2587], ["H", 1.0, 0.3333, 0.2587], ["In", 0.8929, 0.8311, 0.7291], ["In", 0.0576, 0.4321, 0.8763], ["Al", 0.1587, 0.1132, 0.8728], ["O", 0.7427, 0.4398, 0.7463], ["O", 0.3664, 0.328, 0.6835], ["O", 0.3786, 0.1679, 0.6397], ["O", 0.5044, 0.441, 0.7489], ["O", 0.4933, 0.5127, 0.8558], ["O", 0.8427, 0.3558, 0.6925], ["O", 0.6721, 0.6786, 0.9078], ["O", 0.8396, 0.173, 0.9593], ["O", 0.5084, 0.4927, 0.6418], ["O", 0.5904, 0.877, 0.7504], ["Al", 0.2287, 0.1679, 0.6964], ["Al", 0.3576, 0.4036, 0.7693], ["Al", 0.3759, 0.7897, 0.8251], ["In", 0.6263, 0.6671, 0.8241], ["O", 0.7673, 0.1191, 0.7817], ["O", 0.1883, 0.8452, 0.6403], ["O", 0.9869, 0.5713, 0.8659], ["In", 0.9851, 0.1401, 0.9332], ["O", 0.2037, 0.0072, 0.6825], ["In", 0.7643, 0.3078, 0.7763], ["In", 0.8687, 0.5757, 0.829], ["In", 0.6896, 0.5075, 0.9417], ["O", 0.2551, 0.5402, 0.8635], ["O", 0.8292, 0.9528, 0.915], ["O", 0.6501, 0.4878, 0.6837], ["Al", 0.2012, 0.8026, 0.7175], ["O", 0.7134, 0.6956, 0.7495], ["O", 0.5411, 0.8589, 0.9124], ["O", 0.6965, 0.3375, 0.9616], ["O", 0.2055, 0.2397, 0.7723], ["O", 0.6724, 0.337, 0.6416], ["Al", 0.5503, 0.0131, 0.9257], ["In", 0.013, 0.8538, 0.6638], ["In", 0.5026, 0.827, 0.6668], ["O", 0.1546, 0.3218, 0.6409], ["O", 0.6823, 0.5414, 0.8015], ["O", 0.3803, 0.5262, 0.911], ["O", 0.222, 0.7138, 0.8042], ["Al", 0.6663, 0.8184, 0.9273], ["O", 0.1612, 0.3384, 0.958], ["O", 0.8537, 0.6803, 0.9633], ["O", 0.4981, 0.9325, 0.8034], ["O", 0.0491, 0.6915, 0.6889], ["In", 0.879, 0.8391, 0.8868], ["O", 0.438, 0.6705, 0.8226], ["O", 0.6447, 0.7875, 0.6432], ["O", 0.0737, 0.1736, 0.6917], ["O", 0.828, 0.4634, 0.9149], ["Al", 0.5085, 0.3324, 0.661], ["In", 0.5447, 0.3002, 0.723], ["O", 0.5614, 0.2469, 0.7952], ["O", 0.6975, 0.4147, 0.8511], ["O", 0.3872, 0.9949, 0.9122], ["O", 0.8525, 0.1635, 0.6445], ["O", 0.1875, 0.5437, 0.6875], ["O", 0.3338, 0.1596, 0.9591], ["O", 0.5915, 0.1485, 0.7436], ["O", 0.1256, 0.6474, 0.7436], ["O", 0.2355, 0.0098, 0.7846], ["In", 0.3494, 0.6958, 0.8964], ["O", 0.9633, 0.7646, 0.8029], ["O", 0.3234, 0.6651, 0.6422], ["O", 0.9796, 0.019, 0.8623], ["O", 0.9948, 0.3539, 0.7539], ["O", 0.0207, 0.5503, 0.6412], ["In", 0.1214, 0.7866, 0.7777], ["In", 0.6427, 0.298, 0.8875], ["In", 0.963, 0.1647, 0.768], ["In", 0.334, 0.3331, 0.9352], ["O", 0.3932, 0.4059, 0.8067], ["O", 0.3072, 0.1669, 0.7297], ["Al", 0.3357, 0.4934, 0.8359], ["In", 0.3162, 0.4762, 0.6682], ["In", 0.8435, 0.5129, 0.6672], ["O", 0.3301, 0.54, 0.7582], ["O", 0.8262, 0.6715, 0.642], ["O", 0.8261, 0.789, 0.6881], ["Al", 0.185, 0.2499, 0.812], ["O", 0.4785, 0.0006, 0.9609], ["O", 0.1684, 0.1884, 0.9075], ["O", 0.2854, 0.6305, 0.9597], ["O", 0.9878, 0.3275, 0.9149], ["O", 0.5087, 0.1866, 0.6844], ["O", 0.6177, 0.9928, 0.6954], ["Al", 0.3452, 0.008, 0.662], ["O", 0.6448, 0.8079, 0.9628], ["O", 0.3636, 0.8417, 0.8611], ["Al", 0.1385, 0.491, 0.9438], ["In", 0.5164, 0.6682, 0.7357], ["O", 0.6865, 0.1783, 0.9153], ["Al", 0.1755, 0.6753, 0.6629], ["Al", 0.5388, 0.9803, 0.7287], ["O", 0.5059, 0.4753, 0.9617], ["Al", 0.9859, 0.6134, 0.9026], ["O", 0.1891, 0.974, 0.8718], ["Al", 0.0006, 0.829, 0.949], ["Al", 0.0127, 0.1677, 0.6572], ["Al", 0.6772, 0.5339, 0.7642], ["Al", 0.8288, 0.3172, 0.9401], ["O", 0.1687, 0.8609, 0.9606], ["O", 0.0126, 0.1155, 0.8078], ["O", 0.997, 0.0221, 0.7483], ["O", 0.3153, 0.8366, 0.6843], ["O", 0.0053, 0.9852, 0.9601], ["In", 0.5006, 0.3171, 0.8311], ["O", 0.9855, 0.767, 0.913], ["O", 0.1682, 0.403, 0.8156], ["In", 0.437, 0.0521, 0.7779], ["O", 0.0994, 0.8712, 0.7368], ["In", 0.1371, 0.5193, 0.7828], ["In", 0.0239, 0.4669, 0.7163], ["In", 0.9319, 0.917, 0.8217], ["Al", 0.666, 0.6555, 0.6668], ["Al", 0.5215, 0.531, 0.893], ["O", 0.7286, 0.8624, 0.8046], ["O", 0.9293, 0.4714, 0.7992], ["O", 0.5311, 0.3876, 0.9081], ["Al", 0.6469, 0.9407, 0.7867], ["O", 0.8093, 0.7292, 0.849], ["O", 0.5126, 0.656, 0.6904], ["Al", 0.1771, 0.0707, 0.7551], ["O", 0.3603, 0.9066, 0.739], ["O", 0.4976, 0.999, 0.643], ["O", 0.1388, 0.601, 0.9124], ["O", 0.0028, 0.0154, 0.6405], ["O", 0.4772, 0.1543, 0.8612], ["In", 0.6915, 0.1754, 0.6697], ["Al", 0.3273, 0.005, 0.9474], ["O", 0.9827, 0.4627, 0.9609], ["O", 0.2545, 0.2393, 0.8457], ["Al", 0.3495, 0.9887, 0.8741]]}, "structure_after_r2scan": {"lattice_angstrom": [[9.567, 5.524, 0.0], [-9.567, 5.524, 0.0], [0.0, 0.0, 46.577]], "sites_fractional": [["Ga", 0.0039, 0.5058, 0.6029], ["Ga", 0.1704, 0.8352, 0.6008], ["Ga", 0.0012, 0.0029, 0.6011], ["Ga", 0.1673, 0.3345, 0.6016], ["Ga", 0.3339, 0.6686, 0.6022], ["Ga", 0.3372, 0.1684, 0.6015], ["Ga", 0.5026, 0.5019, 0.602], ["Ga", 0.6671, 0.8297, 0.6042], ["Ga", 0.5, 0.0019, 0.6026], ["Ga", 0.6678, 0.3348, 0.6017], ["Ga", 0.8324, 0.6667, 0.6018], ["Ga", 0.8355, 0.1673, 0.6039], ["N", 0.1697, 0.6687, 0.5877], ["N", 0.3361, 0.0015, 0.5876], ["N", 0.1698, 0.1688, 0.5881], ["N", 0.3348, 0.502, 0.589], ["N", 0.5027, 0.8354, 0.5897], ["N", 0.5028, 0.3365, 0.5878], ["N", 0.6677, 0.6676, 0.5881], ["N", 0.8309, 0.9992, 0.5892], ["N", 0.6692, 0.1672, 0.5896], ["N", 0.8353, 0.5015, 0.5886], ["N", 0.001, 0.8344, 0.5889], ["N", 0.9993, 0.3354, 0.5892], ["Ga", 0.167, 0.6666, 0.5463], ["Ga", 0.3341, 0.0003, 0.5463], ["Ga", 0.1675, 0.1671, 0.5465], ["Ga", 0.3337, 0.5003, 0.5468], ["Ga", 0.5007, 0.8338, 0.5473], ["Ga", 0.5005, 0.3339, 0.5464], ["Ga", 0.6668, 0.667, 0.5466], ["Ga", 0.8321, 0.9996, 0.5471], ["Ga", 0.6673, 0.1665, 0.5472], ["Ga", 0.8338, 0.5003, 0.5468], ["Ga", 1.0, 0.8333, 0.5467], ["Ga", 0.9994, 0.3336, 0.5471], ["N", 0.0, 0.5, 0.5329], ["N", 0.1667, 0.8333, 0.5329], ["N", 0.0, 0.0, 0.5329], ["N", 0.1667, 0.3333, 0.5329], ["N", 0.3333, 0.6667, 0.5329], ["N", 0.3333, 0.1667, 0.5329], ["N", 0.5, 0.5, 0.5329], ["N", 0.6667, 0.8333, 0.5329], ["N", 0.5, 0.0, 0.5329], ["N", 0.6667, 0.3333, 0.5329], ["N", 0.8333, 0.6667, 0.5329], ["N", 0.8333, 0.1667, 0.5329], ["Ga", 0.0, 0.5, 0.4909], ["Ga", 0.1667, 0.8333, 0.4909], ["Ga", 0.0, 0.0, 0.4909], ["Ga", 0.1667, 0.3333, 0.4909], ["Ga", 0.3333, 0.6667, 0.4909], ["Ga", 0.3333, 0.1667, 0.4909], ["Ga", 0.5, 0.5, 0.4909], ["Ga", 0.6667, 0.8333, 0.4909], ["Ga", 0.5, 0.0, 0.4909], ["Ga", 0.6667, 0.3333, 0.4909], ["Ga", 0.8333, 0.6667, 0.4909], ["Ga", 0.8333, 0.1667, 0.4909], ["N", 0.1667, 0.6667, 0.4771], ["N", 0.3333, 1.0, 0.4771], ["N", 0.1667, 0.1667, 0.4771], ["N", 0.3333, 0.5, 0.4771], ["N", 0.5, 0.8333, 0.4771], ["N", 0.5, 0.3333, 0.4771], ["N", 0.6667, 0.6667, 0.4771], ["N", 0.8333, 1.0, 0.4771], ["N", 0.6667, 0.1667, 0.4771], ["N", 0.8333, 0.5, 0.4771], ["N", 0.0, 0.8333, 0.4771], ["N", 1.0, 0.3333, 0.4771], ["Ga", 0.1667, 0.6667, 0.4351], ["Ga", 0.3333, 1.0, 0.4351], ["Ga", 0.1667, 0.1667, 0.4351], ["Ga", 0.3333, 0.5, 0.4351], ["Ga", 0.5, 0.8333, 0.4351], ["Ga", 0.5, 0.3333, 0.4351], ["Ga", 0.6667, 0.6667, 0.4351], ["Ga", 0.8333, 1.0, 0.4351], ["Ga", 0.6667, 0.1667, 0.4351], ["Ga", 0.8333, 0.5, 0.4351], ["Ga", 0.0, 0.8333, 0.4351], ["Ga", 1.0, 0.3333, 0.4351], ["N", 0.0, 0.5, 0.4214], ["N", 0.1667, 0.8333, 0.4214], ["N", 0.0, 0.0, 0.4214], ["N", 0.1667, 0.3333, 0.4214], ["N", 0.3333, 0.6667, 0.4214], ["N", 0.3333, 0.1667, 0.4214], ["N", 0.5, 0.5, 0.4214], ["N", 0.6667, 0.8333, 0.4214], ["N", 0.5, 0.0, 0.4214], ["N", 0.6667, 0.3333, 0.4214], ["N", 0.8333, 0.6667, 0.4214], ["N", 0.8333, 0.1667, 0.4214], ["Ga", 0.0, 0.5, 0.3793], ["Ga", 0.1667, 0.8333, 0.3793], ["Ga", 0.0, 0.0, 0.3793], ["Ga", 0.1667, 0.3333, 0.3793], ["Ga", 0.3333, 0.6667, 0.3793], ["Ga", 0.3333, 0.1667, 0.3793], ["Ga", 0.5, 0.5, 0.3793], ["Ga", 0.6667, 0.8333, 0.3793], ["Ga", 0.5, 0.0, 0.3793], ["Ga", 0.6667, 0.3333, 0.3793], ["Ga", 0.8333, 0.6667, 0.3793], ["Ga", 0.8333, 0.1667, 0.3793], ["N", 0.1667, 0.6667, 0.3656], ["N", 0.3333, 1.0, 0.3656], ["N", 0.1667, 0.1667, 0.3656], ["N", 0.3333, 0.5, 0.3656], ["N", 0.5, 0.8333, 0.3656], ["N", 0.5, 0.3333, 0.3656], ["N", 0.6667, 0.6667, 0.3656], ["N", 0.8333, 1.0, 0.3656], ["N", 0.6667, 0.1667, 0.3656], ["N", 0.8333, 0.5, 0.3656], ["N", 0.0, 0.8333, 0.3656], ["N", 1.0, 0.3333, 0.3656], ["H", 0.3333, 1.0, 0.3437], ["H", 0.1667, 0.1667, 0.3437], ["H", 0.3333, 0.5, 0.3437], ["H", 0.5, 0.8333, 0.3437], ["H", 0.6667, 0.6667, 0.3437], ["H", 0.6667, 0.1667, 0.3437], ["H", 0.8333, 0.5, 0.3437], ["H", 0.0, 0.8333, 0.3437], ["H", 1.0, 0.3333, 0.3437], ["Ga", 0.9946, 0.4964, 0.0001], ["Ga", 0.1665, 0.8326, 0.0014], ["Ga", 0.9988, 0.9999, 0.0], ["Ga", 0.1648, 0.3353, 0.9992], ["Ga", 0.3289, 0.6628, 0.9965], ["Ga", 0.3337, 0.169, 0.9997], ["Ga", 0.499, 0.4986, 0.0005], ["Ga", 0.6633, 0.8297, 0.0003], ["Ga", 0.5001, 0.998, 0.0005], ["Ga", 0.6663, 0.3299, 0.0004], ["Ga", 0.8321, 0.666, 0.0031], ["Ga", 0.833, 0.1656, 0.9988], ["N", 0.1629, 0.6647, 0.0132], ["N", 0.333, 0.001, 0.0136], ["N", 0.1661, 0.1684, 0.0127], ["N", 0.332, 0.4992, 0.0131], ["N", 0.4936, 0.8288, 0.0131], ["N", 0.5, 0.3307, 0.0141], ["N", 0.6646, 0.6641, 0.0148], ["N", 0.8323, 0.9992, 0.0132], ["N", 0.6666, 0.1634, 0.0137], ["N", 0.8316, 0.4983, 0.0147], ["N", 0.001, 0.8351, 0.0144], ["N", 0.9988, 0.3315, 0.0139], ["Ga", 0.1666, 0.666, 0.0552], ["Ga", 0.3337, 0.0006, 0.0557], ["Ga", 0.1668, 0.1675, 0.0552], ["Ga", 0.333, 0.5003, 0.0551], ["Ga", 0.4983, 0.832, 0.0551], ["Ga", 0.5002, 0.333, 0.0557], ["Ga", 0.6658, 0.6662, 0.0562], ["Ga", 0.8331, 0.0002, 0.0553], ["Ga", 0.6671, 0.1662, 0.0556], ["Ga", 0.8334, 0.4994, 0.0561], ["Ga", 0.0005, 0.8341, 0.0562], ["Ga", 1.0, 0.3328, 0.0555], ["N", 0.0, 0.5, 0.0695], ["N", 0.1667, 0.8333, 0.0695], ["N", 0.0, 0.0, 0.0695], ["N", 0.1667, 0.3333, 0.0695], ["N", 0.3333, 0.6667, 0.0695], ["N", 0.3333, 0.1667, 0.0695], ["N", 0.5, 0.5, 0.0695], ["N", 0.6667, 0.8333, 0.0695], ["N", 0.5, 0.0, 0.0695], ["N", 0.6667, 0.3333, 0.0695], ["N", 0.8333, 0.6667, 0.0695], ["N", 0.8333, 0.1667, 0.0695], ["Ga", 0.0, 0.5, 0.1115], ["Ga", 0.1667, 0.8333, 0.1115], ["Ga", 0.0, 0.0, 0.1115], ["Ga", 0.1667, 0.3333, 0.1115], ["Ga", 0.3333, 0.6667, 0.1115], ["Ga", 0.3333, 0.1667, 0.1115], ["Ga", 0.5, 0.5, 0.1115], ["Ga", 0.6667, 0.8333, 0.1115], ["Ga", 0.5, 0.0, 0.1115], ["Ga", 0.6667, 0.3333, 0.1115], ["Ga", 0.8333, 0.6667, 0.1115], ["Ga", 0.8333, 0.1667, 0.1115], ["N", 0.1667, 0.6667, 0.1253], ["N", 0.3333, 1.0, 0.1253], ["N", 0.1667, 0.1667, 0.1253], ["N", 0.3333, 0.5, 0.1253], ["N", 0.5, 0.8333, 0.1253], ["N", 0.5, 0.3333, 0.1253], ["N", 0.6667, 0.6667, 0.1253], ["N", 0.8333, 1.0, 0.1253], ["N", 0.6667, 0.1667, 0.1253], ["N", 0.8333, 0.5, 0.1253], ["N", 0.0, 0.8333, 0.1253], ["N", 1.0, 0.3333, 0.1253], ["Ga", 0.1667, 0.6667, 0.1673], ["Ga", 0.3333, 1.0, 0.1673], ["Ga", 0.1667, 0.1667, 0.1673], ["Ga", 0.3333, 0.5, 0.1673], ["Ga", 0.5, 0.8333, 0.1673], ["Ga", 0.5, 0.3333, 0.1673], ["Ga", 0.6667, 0.6667, 0.1673], ["Ga", 0.8333, 1.0, 0.1673], ["Ga", 0.6667, 0.1667, 0.1673], ["Ga", 0.8333, 0.5, 0.1673], ["Ga", 0.0, 0.8333, 0.1673], ["Ga", 1.0, 0.3333, 0.1673], ["N", 0.0, 0.5, 0.181], ["N", 0.1667, 0.8333, 0.181], ["N", 0.0, 0.0, 0.181], ["N", 0.1667, 0.3333, 0.181], ["N", 0.3333, 0.6667, 0.181], ["N", 0.3333, 0.1667, 0.181], ["N", 0.5, 0.5, 0.181], ["N", 0.6667, 0.8333, 0.181], ["N", 0.5, 0.0, 0.181], ["N", 0.6667, 0.3333, 0.181], ["N", 0.8333, 0.6667, 0.181], ["N", 0.8333, 0.1667, 0.181], ["Ga", 0.0, 0.5, 0.223], ["Ga", 0.1667, 0.8333, 0.223], ["Ga", 0.0, 0.0, 0.223], ["Ga", 0.1667, 0.3333, 0.223], ["Ga", 0.3333, 0.6667, 0.223], ["Ga", 0.3333, 0.1667, 0.223], ["Ga", 0.5, 0.5, 0.223], ["Ga", 0.6667, 0.8333, 0.223], ["Ga", 0.5, 0.0, 0.223], ["Ga", 0.6667, 0.3333, 0.223], ["Ga", 0.8333, 0.6667, 0.223], ["Ga", 0.8333, 0.1667, 0.223], ["N", 0.1667, 0.6667, 0.2368], ["N", 0.3333, 1.0, 0.2368], ["N", 0.1667, 0.1667, 0.2368], ["N", 0.3333, 0.5, 0.2368], ["N", 0.5, 0.8333, 0.2368], ["N", 0.5, 0.3333, 0.2368], ["N", 0.6667, 0.6667, 0.2368], ["N", 0.8333, 1.0, 0.2368], ["N", 0.6667, 0.1667, 0.2368], ["N", 0.8333, 0.5, 0.2368], ["N", 0.0, 0.8333, 0.2368], ["N", 1.0, 0.3333, 0.2368], ["H", 0.3333, 1.0, 0.2587], ["H", 0.1667, 0.1667, 0.2587], ["H", 0.3333, 0.5, 0.2587], ["H", 0.5, 0.8333, 0.2587], ["H", 0.6667, 0.6667, 0.2587], ["H", 0.6667, 0.1667, 0.2587], ["H", 0.8333, 0.5, 0.2587], ["H", 0.0, 0.8333, 0.2587], ["H", 1.0, 0.3333, 0.2587], ["In", 0.8852, 0.838, 0.7287], ["In", 0.0527, 0.437, 0.8754], ["Al", 0.1546, 0.113, 0.8723], ["O", 0.7355, 0.4471, 0.7463], ["O", 0.3627, 0.3303, 0.6834], ["O", 0.3759, 0.1706, 0.6396], ["O", 0.4958, 0.4468, 0.7487], ["O", 0.4845, 0.5201, 0.8555], ["O", 0.8382, 0.3584, 0.6927], ["O", 0.6662, 0.6819, 0.9074], ["O", 0.8355, 0.1748, 0.959], ["O", 0.5063, 0.4952, 0.6418], ["O", 0.5804, 0.883, 0.7507], ["Al", 0.2248, 0.1698, 0.6961], ["Al", 0.349, 0.4093, 0.7691], ["Al", 0.3691, 0.7979, 0.8249], ["In", 0.6196, 0.6742, 0.8238], ["O", 0.759, 0.1267, 0.7817], ["O", 0.1875, 0.8482, 0.6404], ["O", 0.9777, 0.5733, 0.8655], ["In", 0.9821, 0.1426, 0.9331], ["O", 0.2013, 0.009, 0.6826], ["In", 0.7538, 0.3138, 0.7764], ["In", 0.8586, 0.5809, 0.8287], ["In", 0.6843, 0.5094, 0.9415], ["O", 0.2512, 0.5505, 0.8633], ["O", 0.8242, 0.9569, 0.9148], ["O", 0.6461, 0.4895, 0.6838], ["Al", 0.1954, 0.8101, 0.7173], ["O", 0.7042, 0.7027, 0.7491], ["O", 0.5367, 0.8618, 0.9128], ["O", 0.6927, 0.3401, 0.9615], ["O", 0.1968, 0.2454, 0.7723], ["O", 0.6697, 0.3392, 0.6416], ["Al", 0.548, 0.0179, 0.9257], ["In", 0.0096, 0.8555, 0.6635], ["In", 0.5001, 0.8302, 0.667], ["O", 0.1517, 0.3229, 0.641], ["O", 0.6737, 0.548, 0.801], ["O", 0.373, 0.5276, 0.9108], ["O", 0.2134, 0.7207, 0.8044], ["Al", 0.6621, 0.8214, 0.9273], ["O", 0.1561, 0.3366, 0.9578], ["O", 0.8511, 0.6797, 0.9633], ["O", 0.4901, 0.9417, 0.8034], ["O", 0.0453, 0.6945, 0.6888], ["In", 0.8738, 0.8431, 0.8866], ["O", 0.4321, 0.6801, 0.8215], ["O", 0.6413, 0.7896, 0.6434], ["O", 0.0682, 0.172, 0.6917], ["O", 0.8232, 0.4659, 0.9147], ["Al", 0.5047, 0.3348, 0.6606], ["In", 0.5397, 0.3085, 0.7223], ["O", 0.5507, 0.2526, 0.7952], ["O", 0.6865, 0.4215, 0.8509], ["O", 0.3838, 0.9976, 0.9123], ["O", 0.8492, 0.1648, 0.6447], ["O", 0.1831, 0.5454, 0.6877], ["O", 0.3296, 0.1603, 0.9591], ["O", 0.5847, 0.1564, 0.7434], ["O", 0.1198, 0.6551, 0.7435], ["O", 0.2254, 0.0151, 0.7847], ["In", 0.3441, 0.7003, 0.8972], ["O", 0.9544, 0.7698, 0.8024], ["O", 0.3207, 0.6671, 0.6424], ["O", 0.9759, 0.0225, 0.8621], ["O", 0.99, 0.3611, 0.754], ["O", 0.0187, 0.5527, 0.6412], ["In", 0.1133, 0.7929, 0.7774], ["In", 0.6401, 0.303, 0.887], ["In", 0.9546, 0.1712, 0.7683], ["In", 0.3299, 0.3337, 0.9349], ["O", 0.3829, 0.4125, 0.8066], ["O", 0.3, 0.1715, 0.73], ["Al", 0.3304, 0.5059, 0.8352], ["In", 0.3126, 0.4795, 0.668], ["In", 0.8399, 0.5147, 0.6668], ["O", 0.322, 0.5468, 0.7588], ["O", 0.8235, 0.6734, 0.6419], ["O", 0.8214, 0.7917, 0.6877], ["Al", 0.1788, 0.2566, 0.8121], ["O", 0.4755, 0.003, 0.9609], ["O", 0.1651, 0.1891, 0.907], ["O", 0.2798, 0.6277, 0.9592], ["O", 0.9887, 0.3339, 0.9147], ["O", 0.5045, 0.1896, 0.6844], ["O", 0.6144, 0.9974, 0.6958], ["Al", 0.3431, 0.0116, 0.6618], ["O", 0.644, 0.8074, 0.9628], ["O", 0.3619, 0.8477, 0.8613], ["Al", 0.1317, 0.4892, 0.943], ["In", 0.5072, 0.6747, 0.7357], ["O", 0.6835, 0.1831, 0.915], ["Al", 0.173, 0.6778, 0.6629], ["Al", 0.5321, 0.9876, 0.7287], ["O", 0.5006, 0.474, 0.9617], ["Al", 0.9799, 0.6165, 0.9022], ["O", 0.1841, 0.9736, 0.872], ["Al", 0.996, 0.83, 0.9488], ["Al", 0.009, 0.1688, 0.6572], ["Al", 0.6694, 0.5416, 0.7638], ["Al", 0.8247, 0.3199, 0.9402], ["O", 0.1646, 0.8618, 0.9604], ["O", 0.0041, 0.1247, 0.8083], ["O", 0.9864, 0.0252, 0.7493], ["O", 0.3121, 0.8386, 0.6847], ["O", 0.0004, 0.9856, 0.9599], ["In", 0.4887, 0.3196, 0.8313], ["O", 0.979, 0.7694, 0.9128], ["O", 0.1599, 0.4089, 0.8165], ["In", 0.4276, 0.0591, 0.7774], ["O", 0.0917, 0.878, 0.7364], ["In", 0.1284, 0.5253, 0.7833], ["In", 0.0194, 0.4741, 0.7164], ["In", 0.9249, 0.9239, 0.8212], ["Al", 0.6617, 0.6572, 0.6667], ["Al", 0.5149, 0.5346, 0.8926], ["O", 0.7212, 0.8718, 0.8051], ["O", 0.92, 0.4755, 0.7994], ["O", 0.5259, 0.3915, 0.9076], ["Al", 0.6383, 0.9482, 0.7869], ["O", 0.8017, 0.735, 0.8488], ["O", 0.5079, 0.6584, 0.6905], ["Al", 0.1679, 0.076, 0.755], ["O", 0.3533, 0.9152, 0.7388], ["O", 0.4957, 0.0021, 0.6432], ["O", 0.1328, 0.605, 0.9122], ["O", 0.0004, 0.0173, 0.6404], ["O", 0.4719, 0.1585, 0.8615], ["In", 0.6877, 0.1785, 0.6695], ["Al", 0.3234, 0.0061, 0.9474], ["O", 0.9783, 0.4629, 0.9608], ["O", 0.2503, 0.2341, 0.8444], ["Al", 0.3462, 0.9925, 0.8742]]}, "definitions": "The barrier for holes is the channel's valence edge less the insulator's, and that for electrons is the insulator's conduction edge less the channel's. By our own rule, the glass's valence edge passes over one filled level for every 20 anions, which in oxides usually puts it 0.2 to 0.7 eV under the highest, and with nitrogen can put it further. Its conduction edge passes over up to as many empty levels that are spread over fewer than ten atoms.", "run_times": ["r²SCAN and HSE06 on the channel's crystal (4 atoms): 11 s on 16 vCPUs (Intel Xeon).", "melt, quench and vibrations of the glass with PET-MAD, 6 runs (120 atoms): 2,174 to 2,295 s each on 4 vCPUs (AMD EPYC).", "r²SCAN relaxation of the glass in the DFT code, 6 runs (120 atoms): 170 to 419 s each on 16 vCPUs (AMD EPYC).", "levels of the glass in the DFT code, once with HSE06 and twice with dielectric-dependent PBE0, 6 runs (120 atoms): 229 to 1,164 s each on 16 vCPUs (AMD EPYC, Intel Xeon).", "melt and quench of the insulator on the channel with PET-MAD, 10 runs (302 atoms): 689 to 1,858 s each on 16 vCPUs (AMD EPYC, Intel Xeon).", "r²SCAN relaxation of the stack in the DFT code, 10 runs (392 atoms): 281 to 630 s each on 16 vCPUs (AMD EPYC, Intel Xeon)."]}